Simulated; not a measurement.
{"formula": "La3Mn4Sn4", "space_group": "Immm", "property": "magnetocrystalline anisotropy and orbital moments", "method": {"name": "r²SCAN with spin–orbit coupling, in the projected form, by second variation, summed by tetrahedra, without the spins' canting", "program": "dft", "known_error": "On 20 ferromagnetic metals in our tests, given their measured structures and orders, it had the measured easy direction for 16 and the anisotropy constant within a factor of two for 10, but another order can reverse its sign. r²SCAN has no unique form for spins that can tilt. On 60 random magnets with small cells, in the DFT code but with smearing, older PAW data and coarser k-meshes, the spin–orbit part in its multicollinear form, which we trust less, differed from the projected form's by a median of 21%, and had the other sign for 6."}, "notes": ["The anisotropy is for 0 K, and includes the dipolar energy. We haven't tested the orbital moments against measurements.", "An element's sites are numbered as they come in the structure.", "The remaining notes are on the crystal's structure and ground state.", "r²SCAN can give a metal moments that are too large, or that the real one lacks, and can choose the wrong order.", "r²SCAN's large moments on Mn made several metals' volumes over 5% too large in our tests."], "structure": {"cell": {"a": 4.711, "b": 7.553, "c": 15.347}, "sites": [["La", "2a", 0, 0, 0], ["La", "4j", 0.5, 0, 0.3733], ["Mn", "8l", 0, 0.3156, 0.3273], ["Sn", "4h", 0, 0.1954, 0.5], ["Sn", "4i", 0, 0, 0.2177]], "relaxed_in": "r²SCAN", "starting_structure": "a calculated one from the Open Quantum Materials Database"}, "values": {"anisotropy_constant_MJ_per_m3": 0.25, "anisotropy_energy_meV_per_magnetic_atom": 0.11, "easy_axis": "c", "hard_axis": "a", "direction_is_clear_of_the_k_point_error": true, "orbital_moments_μB": {"spins along c": {"La2": -0.009, "Mn": 0.009}, "spins along b": {"La2": 0.005, "Mn": 0.011}}}, "ground_state": {"method": "r²SCAN", "program": "dft", "energy_above_hull_meV_per_atom": 0, "magnetic_order": "antiferromagnetic"}, "notes_on_the_results": {"notes": ["In the calculated order, spins are parallel out to 2.79 Å, and opposed in all of the Mn–Mn pairs at 3.49 Å and in none at 4.71 Å. The real crystal's pattern can be another.", "Spin–orbit coupling is added to the collinear state by second variation. In r²SCAN the spin moments within atomic spheres are Mn ±4.05 μB.", "The easiest direction is c. Spins along b cost 0.108 meV per magnetic atom more, and along a, the hardest, 0.293. The barrier between the first two is K = 0.254 MJ/m³, to within about 0.032 from the k-points and how they are summed.", "In meV per magnetic atom, the energy along b less that along c is made of +0.204 from spin–orbit coupling in second variation with smearing, +0.005 from removing the smearing and −0.100 from the dipolar fields between the atoms (without a sample's shape). Half the change in each element's spin–orbit energy is La +0.080, Mn +0.083, Sn +0.042. That splits what two elements cause together equally between them, and would add up to the first part if second order were exact.", "Orbital moments are means over a site's atoms, projected on orthogonalised (Löwdin) atomic orbitals, in second variation, and positive where parallel to the atom's spin.", "The dipolar part is summed over the spin density of the run without spin–orbit coupling. It leaves out each atom's field on itself, taking an atom to be all the points that lie nearest to it. With touching spheres as the atoms, it would be −0.098 meV per magnetic atom, in place of −0.100.", "In its projected form, r²SCAN sees the spin density only along the direction that is being tested, so a tilt of the spins away from that direction has no exchange field. Symmetry lets the spins cant when they lie along some of these directions. The projected form leaves out the energy of that canting, which can exceed the whole anisotropy, and reverse its sign.", "The finest k-mesh has 3,645 points. The directions' energies are summed on it by tetrahedra, which have no smearing but converge more slowly with the k-mesh. The density, the spin and orbital moments and the elements' shares have a Gaussian smearing of 0.1 eV. The PAW data and the cutoff, of 528 eV, are the defaults of the DFT code."]}, "run_times": {"this_property": ["r²SCAN single point (11 atoms, 135 k-points, spin-polarised): 75 s on 4 vCPUs (Intel Xeon).", "NumPy and SciPy, dipolar sum over the spin density: 11 s on 4 vCPUs (Intel Xeon).", "r²SCAN single point with force-theorem magnetic anisotropy, continued from the converged state, 2 runs (11 atoms, 135 k-points, spin-polarised): 11 min (1,080-point k-mesh for the non-self-consistent bands) and 25 min (3,645-point k-mesh for the non-self-consistent bands) on 4 vCPUs (Intel Xeon).", "Together these used 2.5 vCPU-hours."]}}